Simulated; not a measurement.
{"formula": "RuPdPt2", "space_group": "P4/mmm", "property": "band gap", "method": {"name": "HSE06, without phonons or spin–orbit coupling", "program": "dft", "known_error": "In our tests HSE06 closed several narrow gaps, of up to 0.3 eV, and an optical one of 0.75 eV. A zero can also be false where the real crystal has a lower symmetry."}, "structure": {"cell": {"a": 2.744, "c": 7.816}, "sites": [["Ru", "1a", 0, 0, 0], ["Pd", "1b", 0, 0, 0.5], ["Pt", "2h", 0.5, 0.5, 0.2383]], "relaxed_in": "r²SCAN", "starting_structure": "a calculated one from the Alexandria database"}, "values": {"band_gap_eV": 0.0, "band_gap_with_spin_orbit_eV": null}, "ground_state": {"method": "r²SCAN", "program": "dft", "energy_above_hull_meV_per_atom": 8, "band_gap_eV": 0.0, "band_gap_with_spin_orbit_eV": 0.0, "magnetic_order": "none"}, "notes_on_the_results": {"notes": ["HSE06 with spin–orbit coupling wasn't run, since so plain a metal would have no gap with it either."]}, "run_times": {"this_property": ["HSE06 single point with band energies (4 atoms, 288 k-points, bands at 9 k-points): 12 s on 16 vCPUs (AMD EPYC)."]}}